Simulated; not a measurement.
{"formula": "CaMg2MnS4", "space_group": "I4/mmm", "property": "infrared spectrum", "method": {"name": "r²SCAN, from the harmonic vibrations at Γ and the Born charges, with those charges from Berry phases, and with the electronic permittivity in HSE06", "program": "dft", "known_error": "In our tests of r²SCAN on 200 measured infrared and Raman lines of 41 crystals, half of the frequencies were within 1.6% and nine in ten within 7%, soft ones worst, but no intensity was compared with a measurement; none of those tests was on a magnet."}, "notes": ["Only a few kinds of bond are examined in naming a mode's motion, so it may also stretch others.", "The magnetic order has less symmetry than the atoms, and the modes are averaged over its domains, so any splitting that it causes is left out.", "The lines are at their harmonic, transverse frequencies. Stability away from Γ wasn't calculated. Intensities are areas, averaged over directions and for a mole of the formula as it's written. A relative one has the largest as 100, and is null where symmetry forbids the line. Brackets give the direction of the field that is absorbed. Only the main shares of the kinetic energy are given.", "The remaining notes are on the crystal's structure and ground state.", "r²SCAN can choose the wrong magnetic order, or give one to a crystal that really has none."], "caution": "Some of these results are doubtful; see the notes after them.", "values": {"infrared_active_lines": 9, "strongest_line_cm-1": 156, "its_intensity_km_per_mol": 1782, "total_intensity_km_per_mol": 4248, "highest_polar_longitudinal_frequency_cm-1": 393, "lines": [{"frequency_cm-1": 86, "symmetry": "Eu (⊥ c)", "relative_intensity": 16, "raman_active": false, "kinetic_energy": "Mn 75%, S 16%", "motion": "stretches Mn–S"}, {"frequency_cm-1": 134, "symmetry": "Eu (⊥ c)", "relative_intensity": 11, "raman_active": false, "kinetic_energy": "Ca 37%, S 30%, Mg 28%"}, {"frequency_cm-1": 156, "symmetry": "Eu (⊥ c)", "relative_intensity": 100, "raman_active": false, "kinetic_energy": "S 56%, Mg 33%", "motion": "stretches Mg–S"}, {"frequency_cm-1": 162, "symmetry": "Eg", "relative_intensity": null, "raman_active": true, "kinetic_energy": "Mg 97%", "motion": "stretches Mg–S"}, {"frequency_cm-1": 172, "symmetry": "A2u (∥ c)", "relative_intensity": 0, "raman_active": false, "kinetic_energy": "Mn 42%, Mg 36%, S 18%"}, {"frequency_cm-1": 201, "symmetry": "A2u (∥ c)", "relative_intensity": 3, "raman_active": false, "kinetic_energy": "Ca 69%, Mn 23%"}, {"frequency_cm-1": 202, "symmetry": "Eu (⊥ c)", "relative_intensity": 6, "raman_active": false, "kinetic_energy": "S 87%", "motion": "stretches Mg–S and Mn–S"}, {"frequency_cm-1": 211, "symmetry": "B2u", "relative_intensity": null, "raman_active": false, "kinetic_energy": "S 100%", "motion": "stretches Mg–S"}, {"frequency_cm-1": 220, "symmetry": "B1g", "relative_intensity": null, "raman_active": true, "kinetic_energy": "Mg 100%", "motion": "stretches Mg–S"}, {"frequency_cm-1": 222, "symmetry": "A2u (∥ c)", "relative_intensity": 65, "raman_active": false, "kinetic_energy": "S 47%, Mg 45%", "motion": "stretches Mg–S"}, {"frequency_cm-1": 225, "symmetry": "Eg", "relative_intensity": null, "raman_active": true, "kinetic_energy": "S 97%", "motion": "stretches Mg–S"}, {"frequency_cm-1": 274, "symmetry": "A1g", "relative_intensity": null, "raman_active": true, "kinetic_energy": "S 100%", "motion": "stretches Mn–S"}, {"frequency_cm-1": 310, "symmetry": "A2u (∥ c)", "relative_intensity": 11, "raman_active": false, "kinetic_energy": "S 80%", "motion": "stretches Mn–S"}, {"frequency_cm-1": 351, "symmetry": "Eu (⊥ c)", "relative_intensity": 25, "raman_active": false, "kinetic_energy": "S 65%, Ca 35%"}]}, "structure": {"cell": {"a": 5.374, "c": 10.542}, "sites": [["Ca", "2a", 0, 0, 0], ["Mg", "4d", 0, 0.5, 0.25], ["Mn", "2b", 0, 0, 0.5], ["S", "4c", 0, 0.5, 0], ["S", "4e", 0, 0, 0.2623]], "relaxed_in": "r²SCAN", "starting_structure": "a calculated one from the Alexandria database"}, "ground_state": {"method": "r²SCAN", "program": "dft", "energy_above_hull_meV_per_atom": 61, "magnetic_order": "antiferromagnetic"}, "notes_on_the_results": {"notes": ["Those differ slightly, which adds to the error of any difference between the runs, and can by itself fail a check.", "The field's k-mesh was a little too coarse. So HSE06's response is corrected by half of the change that PBEsol+U shows from that mesh to a converged one, since HSE06's electronic permittivity changed by about that share in our tests. Uncorrected, the mean electronic permittivity is 5.22. In our tests HSE06's electronic permittivity was 5% below the measured one in MnO, and 7 to 25% below PBEsol+U's in four oxides.", "By symmetry, the optical modes are A1g + B1g + 2Eg, seen in Raman spectra alone; 4A2u + 5Eu, seen in infrared spectra alone; and B2u, seen in neither.", "The Born charges, as means over directions and each element's atoms, are 2.35 for Ca, 2.38 for Mg, 2.55 for Mn and −2.42 for S.", "The remaining notes are on the crystal's structure and ground state.", "Without a U, the gap in r²SCAN of a compound with moments on an open d shell can be several times too narrow."]}, "run_times": {"this_property": ["r²SCAN finite-difference Γ-point phonons with their ground state (16 atoms, 60 k-points, spin-polarised): 2.3 min on 16 vCPUs (Intel Xeon).", "r²SCAN single point with Berry-phase polarisation, 12 runs (16 atoms, 100 k-points, spin-polarised): 8 to 48 s each on 16 vCPUs, summing to 5.0 min.", "HSE06 single point (16 atoms, 16 k-points, spin-polarised): 22 s on 16 vCPUs (Intel Xeon).", "HSE06 DFPT permittivity and Born charges with their ground state (16 atoms, 16 k-points, spin-polarised): 11 min on 32 vCPUs (Intel Xeon).", "PBEsol+U single point, 2 runs (16 atoms, spin-polarised): 13 s (36 k-points) and 14 s (128 k-points) on 4 vCPUs (Intel Xeon).", "PBEsol+U single point with band energies, 4 runs (16 atoms, 128 k-points, spin-polarised): from 7 s (bands at 15 k-points) to 17 s (bands at 39 k-points) on 16 vCPUs, summing to 54 s.", "PBEsol+U DFPT permittivity and Born charges with their ground state (16 atoms, 16 k-points, spin-polarised): 41 s on 16 vCPUs (Intel Xeon).", "PBEsol+U DFPT permittivity and Born charges with their ground state (16 atoms, 60 k-points, further k-points of its own for the field's response, spin-polarised): 31 s on 16 vCPUs (Intel Xeon).", "Together these used 8.5 vCPU-hours."]}}